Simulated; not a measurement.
{"formula": "Ca2CoTeO6", "space_group": "P2_1/c", "property": "surface energy and band edges", "of": {"face": "(1 1 -2)", "termination": "0.5 O (out of 2 O), with half a plane of CoTe at 0.17 Å, 1.5 O (out of 2 O) at 0.39 Å and O at 0.86 Å beneath it as cut"}, "method": {"name": "r²SCAN+U (U = 2.3 eV on Co) on a slab", "program": "dft", "known_error": "Magnets with a gap are untested, and on ten faces of other crystals ionisation energies were on average 0.8 eV too low in r²SCAN and 0.4 eV off in HSE06, and up to 1.7 and 1.1 too low. No slab in those tests had a U."}, "notes": ["The slab was started in the crystal's magnetic order, and no other was tried at the face.", "The band edges are the crystal's own, and leave out the face's states in the gap.", "The moments are sizes, for each element's outermost atoms, however deep those lie. Each is within a sphere whose radius is about 0.4 of its atom's shortest bond, so a change in that bond at the face changes the value by that alone.", "The cut isn't flat, but goes round some atoms.", "The cut breaks 13.3 Ca–O (2.33 to 2.69 Å), 5.9 Co–O (2.09 to 2.14 Å) and 3.0 Te–O (1.93 Å) bonds per nm², for the two new faces together.", "The slab is bare and stoichiometric. A learned potential (PET-OMat) chose its cut and starting positions, from which r²SCAN+U relaxed it, with its middle held. A reconstruction may have been missed.", "The values leave out spin–orbit coupling.", "The remaining notes are on the crystal's structure and ground state.", "In our tests on oxides, the gap in r²SCAN with a U missed measured ones by 0.5 eV on average, and was about as often too wide as too narrow.", "r²SCAN+U can choose the wrong magnetic order, or give one to a crystal that really has none."], "caution": "Some of these results are doubtful; see the notes after them.", "structure": {"cell": {"a": 5.45, "b": 5.613, "c": 9.418, "beta": 125.03}, "sites": [["Ca", "4e", 0.2348, 0.0548, 0.7487], ["Co", "2a", 0, 0, 0], ["Te", "2d", 0.5, 0, 0.5], ["O", "4e", 0.1676, 0.1914, 0.454], ["O", "4e", 0.2607, 0.7168, 0.4468], ["O", "4e", 0.3568, 0.0331, 0.2602]], "relaxed_in": "r²SCAN+U (U = 2.3 eV on Co)", "starting_structure": "a calculated one from the Materials Project", "slab": {"atoms": 200, "thickness_A": 17.4, "surface_cell": {"a": 7.82, "b": 17.32, "gamma": 90.6}}}, "values": {"surface_energy_J_per_m2": 1.29, "ionisation_energy_eV": 5.67, "electron_affinity_eV": 2.89, "gap_at_face_eV": 0.99, "filled_surface_states_above_valence_top_eV": 0.45, "empty_surface_states_below_conduction_bottom_eV": 1.34, "tensile_surface_stress_averaged_over_directions_N_per_m": 0.9, "outer_atoms_move_out_from_slab_middle_A": {"O": 0.08}, "moment_within_spheres_of_topmost_atoms_μB": {"Co": 2.68}, "their_moment_within_spheres_in_the_crystal_μB": {"Co": 2.62}}, "ground_state": {"method": "r²SCAN+U", "program": "dft", "energy_above_hull_meV_per_atom": 0, "magnetic_order": "antiferromagnetic"}, "notes_on_the_results": {"notes": ["A calculation of the band edges in HSE06 failed.", "In the slab's middle, the orbitals that have a U started from the crystal's own filling. Near its faces they went on from a thinner slab's, which had started from that too. The free atoms were slightly shaken. Some or all of the outer Co ions ended in another filling than the crystal's. The outer ions' other fillings weren't searched, and one may lie lower."]}, "run_times": {"this_property": ["The learned potential PET-OMat, first guess at the structure, which DFT may not use (40 atoms): 11 s on 4 vCPUs (AMD EPYC).", "The learned potential PET-OMat, screening and relaxations of candidate slabs, 6 runs: from 10 s (at most 96 atoms) to 15 min (at most 200 atoms, 8 faces) on 16 vCPUs (AMD EPYC), summing to 29 min.", "r²SCAN+U relaxation in a fixed cell, 12 runs (spin-polarised): from 98 s (40 atoms, 30 k-points, 5 steps) to 23 min (120 atoms, 3 k-points, cell with vacuum, 16 steps) on 16 vCPUs (AMD EPYC), summing to 89 min.", "r²SCAN+U single point, 17 runs (spin-polarised): from 25 s (40 atoms, 30 k-points) to 8.0 min (120 atoms, 16 k-points, cell with vacuum) on 16 vCPUs (AMD EPYC), summing to 40 min.", "r²SCAN+U single point (200 atoms, 8 k-points, spin-polarised, cell with vacuum): 8.0 min on 32 vCPUs (AMD EPYC).", "r²SCAN+U single point with band energies (200 atoms, 8 k-points, bands at 17 k-points, spin-polarised, cell with vacuum): 18 min on 32 vCPUs (AMD EPYC).", "r²SCAN+U single point with band energies, 4 runs (spin-polarised): from 26 s (40 atoms, 16 k-points, bands at 1 k-point) to 13 min (120 atoms, 16 k-points, bands at 20 k-points, cell with vacuum) on 16 vCPUs (AMD EPYC), summing to 33 min.", "HSE06 single point (40 atoms, 16 k-points, spin-polarised): 59 s on 32 vCPUs (AMD EPYC).", "HSE06 single point, with its SCF unconverged, 3 runs (spin-polarised, cell with vacuum): from 14 min (80 atoms, 9 k-points) to 35 min (120 atoms, 3 k-points) on 32 vCPUs, summing to 79 min.", "HSE06 single point, out of memory (120 atoms, 3 k-points, spin-polarised, cell with vacuum): 18 s on 16 vCPUs (AMD EPYC).", "HSE06 single point, 2 runs (80 atoms, 4 k-points, spin-polarised, cell with vacuum): 3.0 to 3.3 h each on 32 vCPUs (AMD EPYC).", "Together these used 310 vCPU-hours.", "These runs were for 4 cuts of its faces together."]}}